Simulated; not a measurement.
{"formula": "Sr2MgGa3", "space_group": "Fmmm", "property": "Bader charges", "method": {"name": "r²SCAN, with Bader's analysis of the density", "program": "our DFT code", "known_error": "In our tests on over 100 crystals, our DFT code's and VASP's mean charges of an element differed by 0.01 e in the median, and by about 0.3 e at most, in perchlorates, where our DFT code's match a calculation with all the electrons."}, "notes": ["Sites are numbered by element in the order of the structure's list, and are given only where an element's atoms differ by 0.05 e or more.", "A Bader charge is not an oxidation state: in a salt it's usually smaller, and in an alloy it also counts how the atoms share the space.", "Our own script averages the atoms' charges, and gives any maximum of the density on a bond between two like atoms of a non-metal or metalloid to those atoms.", "Electrons between the atoms, as in an electride, count as an atom's unless the density has a maximum there."], "structure": {"cell": {"a": 8.409, "b": 9.346, "c": 16.118}, "sites": [["Sr", "8f", 0.25, 0.25, 0.25], ["Sr", "8g", 0.2469, 0, 0], ["Mg", "8i", 0, 0, 0.1678], ["Ga", "8i", 0, 0, 0.3384], ["Ga", "16m", 0, 0.2398, 0.4187]], "relaxed_in": "r²SCAN", "starting_structure": "a calculated one from the Alexandria database"}, "values": {"mean_charges_e": {"Sr": 1.32, "Mg": 1.12, "Ga": -1.25}, "charges_of_unlike_sites_e": {"Ga1": -1.37, "Ga2": -1.2}, "mean_basin_volumes_Å3": {"Sr": 20.9, "Mg": 12.5, "Ga": 34.7}}, "ground_state": {"method": "r²SCAN", "program": "our DFT code", "energy_above_hull_meV_per_atom": 74, "magnetic_order": "none"}, "run_times": {"this_property": ["Our DFT code, r²SCAN single point with Bader charges (12 atoms, 288 k-points): 10 s on 16 vCPUs (AMD EPYC)."]}}